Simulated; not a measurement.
{"step": "H in the N vacancy → the vacancy + H on a nearby anion, in a cell of charge +2", "site": "a vacancy of N", "place": "0.4 Å into the amorphous Si₂N₂O from interface 1, Si(001) under Si₂N₂O", "stack": "Si₂N₂O on Si(001)", "series": ["the reactions of one N vacancy (at N128, a vacancy of N) in a stack of Si₂N₂O on Si(001), by the reagent", "the step H in the N vacancy → the vacancy + H on a nearby anion, in a cell of charge +2, at the N vacancy of amorphous Si₂N₂O in a stack of Si₂N₂O on Si(001), by its depth at interface 1, Si(001) under Si₂N₂O"], "model": "The clean cell has 244 atoms and is 11.5 × 11.5 Å in the plane. It repeats 18 Å of Si and 10 Å of amorphous Si₂N₂O, with no vacuum. In the plane the Si has r²SCAN's lattice constant (a = 5.444 Å). The film is one small, fully bonded network of about 2.9 g/cm³, which stands in for the glass. The channel's atoms with one, two and three bonds to O or N number 2, 6 and 1 at interface 1, and 2, 6 and 1 at interface 2. The cell is one of 48 networks that were annealed by switching bonds under a model of springs, with eight H atoms on chosen sorts of site. The learned potential PET-MAD relaxed the lowest, and r²SCAN chose among eight for a low energy, a clean gap, a small field in the channel and a usual density. The first choice broke bonds as it aged, and this is a later one. The cell was aged until 47 anneals and pushes with PET-MAD proposed nothing that r²SCAN put 0.01 eV lower. r²SCAN then relaxed its atoms and its period. A real interface has many local structures, and this is only one.", "method": "Plane-wave PAW DFT in our DFT code, with waves that fade out about a cutoff of 510 eV and end at 561, the one k-point (¼, ¼, ¼) and 0.01 eV of Gaussian smearing. A model of springs sketched routes for this step, with its possible partners and the sides from which they meet. A learned potential followed those, and proposed 4 routes. The meta-GGA r²SCAN took a single point at each one's top, and relaxed the ends of the lowest 1, with all atoms free in a fixed lattice. It ran a climbing-image nudged elastic band of five inner images on 1 of them. The values in the screened hybrid HSE06 and the double range-separated hybrid HISS are single points on r²SCAN's structures. A charge's periodic images are removed by this study's own solution of Komsa and Pasquarello's model for layered dielectrics. A band edge is the bulk's in the same functional, lined up by the potential in its layer. Every functional's start, top and end were solved with a search for lower electronic states. This is one step at one site of one model, and another mechanism can be lower. The energies have no vibrations, tunnelling or temperature.", "known_errors": "Against 10 measured activation energies of H₂'s reaction with dangling bonds and of the H's loss, with zero-point terms, HSE06 was 0.35 eV off on average (16% of their size). That missed our marks, but beat predicting no change between like cases. The others' mean misses were: HISS 0.36 eV (17%), r²SCAN 0.39 eV (18%). At the Si and Ge of a channel, its barriers counted from H₂ in the gas were on average 0.33 eV too low (21%), and its energies to free an H atom 0.48 eV too high (18%). Some of the measured barriers count from H₂ dissolved in the oxide, which could move that first error by 0.1 eV (6%) either way. Those are all in Si, SiGe, SiC or SiO₂, and no other material's, passivant's or step's energy was checked. In 162 cases drawn at random, a wider search from another seed found a top over 0.1 eV lower in r²SCAN for 11, by up to 1.05 eV (65% of its barrier). In 124 cases, VASP's r²SCAN barrier on the same structures differed by 0.01 eV on average (0.9%).", "notes": ["The hybrids' values are single points on r²SCAN's path.", "In HSE06, HISS and r²SCAN the start has two holes in the stack's own bands, or on atoms further from the site. Its energy then may depend on this thin cell, so no barrier or reaction energy uses it.", "In HSE06 and HISS the top has a hole in the stack's own bands, or on atoms further from the site. Its energy then may depend on this thin cell, so no barrier or reaction energy uses it.", "In HSE06, HISS and r²SCAN the end has a hole in the stack's own bands, or on atoms further from the site. Its energy then may depend on this thin cell, so no barrier or reaction energy uses it.", "In r²SCAN the top has two holes in the stack's own bands, or on atoms further from the site. Its energy then may depend on this thin cell, so no barrier or reaction energy uses it."], "conventions": "The reaction energy is the end's less the start's. Each is this route's own local minimum, with the reactants or the products side by side, and their lowest form can lie well under it. Atoms keep their numbers in the clean stack, but for added ones and the site's own H, which follow those, and z runs across the layers. Each near atom is given in one periodic image, so a bond may cross the cell's edge. An IAO charge is an atom's charge in our DFT code's intrinsic atomic orbitals. This thin cell's gap is wider than the bulk's, so it can hold a carrier on atoms that it would leave in a thick layer.", "bonds_in_r²SCAN": {"broken": ["Si189–H245"], "formed": ["N141–H245"]}, "paths": {"r²SCAN": {"note": "These energies are of the electronic state that the band followed. With the atoms unmoved, the search for lower states lowered the end by 0.29 eV. Only the start, top and end were searched.", "distance_along_it_angstrom": [0.0, 0.45, 0.97, 1.42, 1.9, 2.28, 2.68], "uncorrected_energy_eV": [0.0], "lengths_angstrom": {"N141–H245": [3.1, 2.8, 2.33, 1.85, 1.27, 1.05, 1.04], "Si189–H245": [1.47, 1.46, 1.48, 1.61, 1.99, 2.4, 2.64], "Si199–H245": [2.84, 2.65, 2.36, 2.16, 2.08, 2.19, 2.3]}}}, "hydrogen's_vibrations_in_r²SCAN": {"moving_atoms_with_all_others_held": ["H245"], "harmonic_modes_per_cm": {"start": [797, 855, 2273], "top": ["1401i", 1192, 1387], "end": [1002, 1130, 3097]}, "zero_point_energy_to_add_eV": {"barrier": {"H": -0.084, "D": -0.059}, "reverse_barrier": {"H": -0.164, "D": -0.116}, "reaction_energy": {"H": 0.081, "D": 0.057}}}, "electrons_in_HSE06": {"gap of Si, eV": 1.13, "start": {"iao_charges": {"H245": -0.14, "Si112": 0.34, "Si189": 1.37, "Si199": 1.19, "N141": -1.13}}, "top": {"iao_charges": {"H245": 0.21, "Si112": 0.35, "Si189": 1.02, "Si199": 1.16, "N141": -0.97}, "hirshfeld_spins": {"Si189": 0.14, "N141": 0.04, "Si112": 0.04, "Si104": 0.03}}, "end": {"iao_charges": {"H245": 0.34, "Si112": 0.33, "Si189": 1.17, "Si199": 1.14, "N141": -0.93}, "hirshfeld_spins": {"Si189": 0.53}}}, "ends_in_r²SCAN": {"start": [{"atom": "H245", "bonds_angstrom": {"Si189": 1.465}}, {"atom": "Si112", "bonds_angstrom": {"N134": 1.795, "Si104": 2.362, "Si199": 2.463, "Si103": 2.489}, "bond_angles_degrees": [92.6, 100.2, 105.2, 107.0, 117.4, 135.0]}, {"atom": "Si189", "bonds_angstrom": {"H245": 1.465, "O237": 1.626, "N161": 1.734, "N146": 1.751}, "bond_angles_degrees": [104.0, 108.1, 110.3, 110.6, 110.9, 113.0]}, {"atom": "Si199", "bonds_angstrom": {"N159": 1.712, "N141": 1.74, "N146": 1.759, "Si112": 2.463}, "bond_angles_degrees": [95.5, 101.8, 112.2, 114.3, 114.8, 116.0]}, {"atom": "N141", "bonds_angstrom": {"Si186": 1.707, "Si215": 1.714, "Si199": 1.74}, "bond_angles_degrees": [113.8, 121.8, 123.9]}], "end": [{"atom": "H245", "bonds_angstrom": {"N141": 1.036}}, {"atom": "Si112", "bonds_angstrom": {"N134": 1.81, "Si104": 2.39, "Si199": 2.453, "Si103": 2.472}, "bond_angles_degrees": [93.5, 96.7, 106.5, 107.9, 114.6, 137.3]}, {"atom": "Si189", "bonds_angstrom": {"O237": 1.635, "N161": 1.78, "N146": 1.789}, "bond_angles_degrees": [102.0, 107.1, 108.9]}, {"atom": "Si199", "bonds_angstrom": {"N159": 1.71, "N146": 1.725, "N141": 1.863, "Si112": 2.453}, "bond_angles_degrees": [92.3, 101.6, 111.9, 114.5, 115.6, 117.1]}, {"atom": "N141", "bonds_angstrom": {"H245": 1.036, "Si186": 1.804, "Si215": 1.825, "Si199": 1.863}, "bond_angles_degrees": [96.0, 100.0, 101.2, 110.9, 119.5, 122.1]}]}, "near_atoms_in_r²SCAN_angstrom": {"start": {"H245": [-0.71, 1.03, -1.08], "N141": [1.01, -1.05, 0.45], "Si189": [0.02, 2.13, -0.44], "Si199": [1.91, 0.02, -0.59], "Si215": [0.28, -2.36, -0.37], "Si186": [1.02, -0.93, 2.15], "N146": [1.72, 1.74, -0.28], "O235": [-1.31, -2.2, -0.08], "N161": [-0.69, 2.42, 1.11], "O222": [-0.31, -0.3, 2.79], "Si112": [0.88, -0.77, -2.68], "O239": [-2.81, 1.02, 0.55], "N134": [0.67, -2.43, -2.05], "O228": [2.24, -0.02, 2.58], "N159": [3.51, -0.56, -0.4], "O237": [0.01, 3.44, -1.4], "N151": [1.21, -2.47, 2.87], "N158": [0.75, -3.87, 0.33], "O236": [-3.56, 0.76, -1.92], "Si185": [2.59, 3.06, 0.49], "Si103": [-1.23, -0.27, -3.91], "Si195": [1.73, -3.66, 1.78], "H119": [-2.84, 3.1, -1.7], "Si188": [4.16, -1.78, 0.73], "Si213": [4.83, 0.22, -1.27]}, "top, those over 0.1 Å from the start": {"H245": [0.0, 0.0, 0.0], "N141": [0.84, -0.88, 0.38], "Si189": [0.03, 1.94, -0.44], "Si199": [1.97, 0.09, -0.67], "O237": [-0.02, 3.31, -1.41]}, "end, those over 0.1 Å from the start": {"H245": [-0.06, -0.41, 0.38], "N141": [0.84, -0.92, 0.45], "Si189": [0.04, 2.06, -0.55], "Si199": [1.93, 0.11, -0.66]}}, "run_times": ["r²SCAN relaxation in our DFT code (244 atoms): 43 s on 16 vCPUs (AMD EPYC).", "r²SCAN single point with a search for lower states in our DFT code, 4 runs (244 atoms): 87 to 599 s each on 16 vCPUs (AMD EPYC, AMD EPYC 9755, Intel Xeon).", "sketches of the reaction's routes from a model of springs: 3 s on 2 vCPUs (AMD EPYC).", "searches for saddles and their ends with a learned potential, and not DFT (244 atoms): 42 s on one shared H100.", "r²SCAN single point in our DFT code, 4 runs (244 atoms): 56 to 99 s each on 16 vCPUs (Intel Xeon 6975P-C).", "r²SCAN relaxation of a reaction's end in our DFT code, 2 runs (244 atoms): 116 to 165 s each on 16 vCPUs (Intel Xeon).", "r²SCAN elastic band in our DFT code (244 atoms): 1,131 s on 16 vCPUs (AMD EPYC 9755).", "HSE06 single point with a search for lower states in our DFT code, 4 runs (244 atoms): 29 to 46 s each on one H100.", "HISS single point with a search for lower states in our DFT code, 4 runs (244 atoms): 44 to 85 s each on one H100.", "r²SCAN displacements of hydrogen in our DFT code, 3 runs (244 atoms): 132 to 378 s each on 16 vCPUs (AMD EPYC, Intel Xeon)."]}